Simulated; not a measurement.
{"formula": "EuCdSn", "space_group": "P6_3mc", "property": "surface energy and work function", "of": {"face": "(1 0 -1 1)", "terminations": ["Cd, with Sn at 1.58 Å beneath it as cut", "Eu, with Cd at 0.49 Å beneath it as cut"]}, "method": {"name": "r²SCAN on a slab", "program": "dft", "known_error": "In our r²SCAN tests on four faces of Fe and Ni, work functions were 0.25 to 1.0 eV too low, and Fe's mean surface energy matched measurement; other magnets' are untested."}, "notes": ["The slab was started in the crystal's magnetic order, and no other was tried at the face.", "The surface stress is rough: in our test on one face of a metal, it went from 0.8 to 1.9 N/m with the mesh and the thickness.", "The moments are sizes, for each element's outermost atoms, however deep those lie. Each is within a sphere whose radius is about 0.4 of its atom's shortest bond, so a change in that bond at the face changes the value by that alone.", "The cut breaks 15.8 Eu–Cd (3.26 to 3.69 Å), 11.3 Eu–Sn (3.30 to 3.64 Å), 6.8 Cd–Sn (2.93 to 3.25 Å) and 2.3 Eu–Eu (3.93 Å) bonds per nm², for the two new faces together.", "The slab's two sides differ, so its energy and stress are their means, and any pair of numbers is in the order of the terminations.", "The slab is bare and stoichiometric. A learned potential (PET-OMat) chose its cut and starting positions, from which r²SCAN relaxed it, with its middle held. A reconstruction may have been missed, and no other thickness was tried.", "The values leave out spin–orbit coupling.", "The remaining notes are on the crystal's structure and ground state.", "r²SCAN puts Eu's filled 4f levels too high, which narrows the gap of a compound of divalent Eu or closes it, and its volume can be 5% too small.", "r²SCAN can choose the wrong magnetic order in a metal."], "caution": "Some of these results are doubtful; see the notes after them.", "values": {"mean_surface_energy_J_per_m2": 0.86, "work_function_eV": [3.42, 2.77], "mean_tensile_surface_stress_averaged_over_directions_N_per_m": 0.7, "outer_atoms_move_out_from_slab_middle_A": [{"Cd": -0.62}, {"Eu": -0.19}], "moment_within_spheres_of_topmost_atoms_μB": [{"Eu": 6.94}, {"Eu": 6.96}], "their_moment_within_spheres_in_the_crystal_μB": [{"Eu": 6.89}, {"Eu": 6.89}]}, "structure": {"cell": {"a": 4.94, "c": 7.853}, "sites": [["Eu", "2a", 0, 0, 0], ["Cd", "2b", "1/3", "2/3", 0.2022], ["Sn", "2b", "1/3", "2/3", 0.7889]], "relaxed_in": "r²SCAN", "starting_structure": "a calculated one from the Materials Project", "slab": {"atoms": 18, "thickness_A": 11.3, "surface_cell": {"a": 4.94, "b": 9.28, "gamma": 74.6}}}, "ground_state": {"method": "r²SCAN", "program": "dft", "energy_above_hull_meV_per_atom": 0, "magnetic_order": "ferromagnetic"}, "notes_on_the_results": {"notes": ["Relaxing forms new Cd–Sn bonds of 3.01 Å in place of severed ones.", "It moves Cd atoms by up to 1.5 Å, so the values are of a face that has rearranged, and may no longer end as it was cut.", "Another cut of this face gives 0.88 J/m², as the mean of its two sides.", "The remaining notes are on the crystal's structure and ground state.", "Spin–orbit coupling takes the ground state's density of states at the Fermi level from 0.14 to 0.38 per eV per atom."]}, "run_times": {"this_property": ["The learned potential PET-OMat, first guess at the structure, which DFT may not use (6 atoms): 8 s on 4 vCPUs (AMD EPYC).", "The learned potential PET-OMat, screening and relaxations of candidate slabs, 3 runs (at most 96 atoms): from 32 s (1 face) to 5.7 min (12 faces) on 16 vCPUs, summing to 7.4 min.", "r²SCAN relaxation in a fixed cell, 5 runs (spin-polarised, cell with vacuum): from 31 s (12 atoms, 64 k-points, 4 steps) to 8.3 min (36 atoms, 16 k-points, 7 steps) on 16 vCPUs (AMD EPYC), summing to 14 min.", "r²SCAN single point, 7 runs (spin-polarised): from 27 s (12 atoms, 121 k-points, cell with vacuum) to 6.7 min (36 atoms, 36 k-points, cell with vacuum) on 16 vCPUs (AMD EPYC), summing to 17 min.", "r²SCAN single point, 2 runs (6 atoms, spin-polarised): 47 s (1,089 k-points) and 4.0 min (1,232 k-points) on 4 vCPUs (AMD EPYC).", "Together these used 11 vCPU-hours.", "These runs were for 5 cuts of its faces together."]}}